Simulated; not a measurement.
{"formula": "ScPtAs", "space_group": "F-43m", "property": "relaxed structure and formation energy", "method": {"name": "r²SCAN", "program": "our DFT code", "known_error": "On compounds other than oxides and halides in our tests, it missed measured formation enthalpies by 0.06 eV per atom and volumes by 1.6% on average. Its competing phases and elements may have used one too. Put on one zero, their energies agreed within 0.13 meV per atom in nine of ten, but about one magnetic run in fifty ended in another state."}, "notes": ["A learned potential took the relaxation's first steps, and DFT finished it. No distortion of lower symmetry was looked for, except any that an order of spins or orbitals brings, so the crystal may be unstable against one.", "The values with spin–orbit coupling rest on a further run, with no atom moved. All the others leave it out. In our tests on six compounds, our DFT code and VASP differed by 0.01 eV per atom on average in the coupling's effect on the formation energy.", "The hull is built from a list of measured and predicted phases of these elements, in the same method. Most of those were relaxed by a learned potential and then loosely by DFT, which in a few left the potential's cell as it was.", "In our tests the cohesive energies of 22 transition metals missed by 0.4 eV per atom on average, and a compound carries its elements' errors in proportion.", "The formation energy is relative to hcp Sc (ferromagnetic in r²SCAN, unlike the real metal; the moments lower that metal by about 40 meV per Sc atom), fcc Pt and black As (not its usual form)."], "caution": "Some of these results are doubtful; see the notes after them.", "values": {"formation_energy_eV_per_atom": -1.253, "energy_above_hull_meV_per_atom": 16, "cohesive_energy_eV_per_atom": 5.45, "band_gap_eV": 0.0, "states_at_fermi_level_per_eV_per_atom": 0.003, "unenhanced_sommerfeld_coefficient_mJ_per_K2_per_mol_of_atoms": 0.008, "density_g_per_cm3": 9.08, "volume_Å3_per_atom": 19.21, "magnetic_order": "none", "formation_energy_with_spin_orbit_eV_per_atom": -1.239, "band_gap_with_spin_orbit_eV": 0.0, "states_at_fermi_level_with_spin_orbit_per_eV_per_atom": 0.0, "dimensions_of_bonding": 3, "is_polar": false, "nearest_neighbours_Å": {"Pt–As": 2.65, "Sc–Pt": 2.65}, "neighbours": {"Sc": "4 Pt at 2.65 Å and 6 As at 3.07 Å", "Pt": "4 Sc at 2.65 Å and 4 As at 2.65 Å [PtAs₄ tetrahedron]", "As": "4 Pt at 2.65 Å and 6 Sc at 3.07 Å"}, "lowest_mixture_of_other_formulas": [{"formula": "ScAs", "space_group": "Fm-3m", "share_of_atoms": 0.476, "formation_energy_eV_per_atom": -1.593, "structure_is_from": "the Materials Project"}, {"formula": "ScPt3", "space_group": "Pm-3m", "share_of_atoms": 0.381, "formation_energy_eV_per_atom": -1.119, "structure_is_from": "the Materials Project"}, {"formula": "PtAs2", "space_group": "Pa-3", "share_of_atoms": 0.143, "formation_energy_eV_per_atom": -0.592, "structure_is_from": "the Materials Project"}], "energy_above_that_mixture_meV_per_atom": 16}, "structure": {"cell": {"a": 6.131}, "sites": [["Sc", "4a", 0, 0, 0], ["Pt", "4c", 0.25, 0.25, 0.25], ["As", "4b", 0.5, 0.5, 0.5]], "relaxed_in": "r²SCAN", "before_relaxation": {"source": "a calculated one from the Alexandria database", "space_group": "F-43m", "cell": {"a": 6.172}, "sites": [["Sc", "4a", 0, 0, 0], ["Pt", "4c", 0.25, 0.25, 0.25], ["As", "4b", 0.5, 0.5, 0.5]]}}, "notes_on_the_results": {"notes": ["The states at the Fermi level are averaged over about 0.1 eV. The mesh of k-points doesn't resolve so few, so they and the Sommerfeld coefficient are only rough.", "Through its 6 As, Sc shares faces with 4 Pt, edges with 12 Sc, and corners with 6 Sc (Sc–As–Sc 180°) and 12 Pt. Through its 4 As, Pt shares faces with 4 Sc, and corners with 12 Sc and 12 Pt (Pt–As–Pt 109°).", "Learned potentials relaxed some other structures of this formula and put them higher, and DFT didn't calculate them, so one may still be lower. The nearest are in space groups Pnma and P6_3/mmc, and are estimated to lie about 55 and 70 meV per atom higher.", "The relaxed crystal is itself among the listed phases, one built by analogy with a form of ScPtSb.", "No lower state came from starting with parallel spins.", "Any gap is under 0.05 eV, as the valence and conduction bands touch or nearly do. They are at most 0.01 eV apart.", "With spin–orbit coupling it has no gap, as the valence and conduction bands touch. Without it there is none, as they touch.", "Its bands, in r²SCAN, touch or overlap only slightly, and that functional can close a real gap."]}, "run_times": {"relaxation_and_ground_state": ["The learned potential PET-MAD, first guess at the structure, which DFT may not use (3 atoms): 10 s on 4 vCPUs (Intel Xeon).", "Our DFT code, r²SCAN single point, 4 runs (3 atoms): from 3 s (8×8×8 k-mesh, light settings) to 7 s (6×6×6 k-mesh, spin-polarised) on 4 vCPUs, summing to 22 s.", "Our DFT code, r²SCAN relaxation, 2 runs (3 atoms, 3 steps): 8 s (9×9×9 k-mesh) and 13 s (15×15×15 k-mesh) on 4 vCPUs (AMD EPYC).", "Our DFT code, r²SCAN single point with band energies, 3 runs (3 atoms, 9×9×9 k-mesh): from 6 s (bands at 9 k-points) to 13 s (bands at 413 k-points) on 4 vCPUs (AMD EPYC), summing to 28 s.", "Our DFT code, r²SCAN single point with density of states (3 atoms, 13×13×13 k-mesh): 9 s on 4 vCPUs (AMD EPYC).", "Our DFT code, r²SCAN+SOC single point with density of states (3 atoms, 13×13×13 k-mesh): 49 s on 4 vCPUs (AMD EPYC).", "Our DFT code, r²SCAN+SOC single point with band energies (3 atoms, 13×13×13 k-mesh, bands at 9 k-points): 19 s on 4 vCPUs (AMD EPYC).", "Together these used 11 vCPU-minutes."]}}